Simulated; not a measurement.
{"formula": "K2Tl2Se2S", "space_group": "C2/m", "property": "refractive index and optical absorption", "method": {"name": "r²SCAN with spin–orbit coupling, by independent particles, with the shift that would give HSE06's gap without the coupling, and without excitons, local fields or phonons", "program": "dft", "known_error": "In our tests it missed 15 measured gaps of compounds of Tl, Pb or Bi by 0.4 eV on average, mostly too low, and eight refractive indices were 4% too high."}, "notes": ["Each transition is smeared by 0.1 eV, which limits how well an onset is placed."], "caution": "The crystal's structure or ground state is in some doubt; see the notes after the results.", "values": {"refractive_index_at_long_wavelengths": 3.49, "electronic_permittivity": 14.3, "refractive_index_at_589_nm": 2.02, "refractive_index_at_589_nm_by_polarisation": {"at 50° from a": 0.41, "at 21° from c": 2.49, "along b": 3.17}, "birefringence_at_long_wavelengths": 3.183, "birefringence_at_589_nm": 2.764, "abbe_number": null, "onset_of_direct_absorption_at_1_per_μm_eV": 0.58, "onset_above_band_gap_eV": 0.14, "onset_of_direct_absorption_at_10_per_μm_eV": 0.92, "direct_absorption_at_589_nm_per_μm": null, "efficiency_of_an_ideal_solar_cell_0.5_μm_thick_by_direct_absorption_percent": 10.8}, "structure": {"cell": {"a": 14.758, "b": 4.249, "c": 8.162, "beta": 119.08}, "sites": [["K", "4i", 0.4667, 0, 0.2483], ["Tl", "4i", 0.1957, 0, 0.2714], ["Se", "4i", 0.1563, 0, 0.5996], ["S", "2a", 0, 0, 0]], "relaxed_in": "r²SCAN+rVV10", "starting_structure": "a calculated one from the Alexandria database"}, "ground_state": {"method": "r²SCAN+rVV10", "program": "dft", "energy_above_hull_meV_per_atom": 63, "magnetic_order": "none"}, "notes_on_the_results": {"notes": ["Every transition is moved up by 0.17 eV, which without the coupling would make the least direct gap 0.59 eV, as in HSE06. The coupling narrows r²SCAN's least direct gap by 0.02 eV, to 0.41 eV, which the shift makes 0.58 eV. It narrows r²SCAN's band gap by 0.01 eV, and the same change turns the 0.44 eV in HSE06 into 0.44 eV.", "Some polarisation reaches 1 per μm at 0.58 eV, and at 1.43 eV all of them do, a spread of 0.85 eV. The first polarisation lies at 40° from a and the last at 17° from c, 84° apart.", "Up to 8 eV, the mean ε₂, smoothed by 0.1 eV, has peaks of 17 at 1.7 eV and 6.3 at 5.1 eV.", "Light of 589 nm lies above the direct gap, so the index there is the real part of a complex one, which we haven't tested and which can change fast with the wavelength. The mean index doesn't rise from 656 nm to 486, where it is 2.82 and 1.91, so it has no Abbe number.", "The mean indices, the absorption, its onsets and the efficiency are from n and k averaged over the three principal polarisations, whose permittivities are the eigenvalues of the complex tensor. The electronic permittivity is the mean of those eigenvalues in the static limit, and so needn't be the mean index squared. At 589 nm the three polarisations have indices of 0.41, 2.49 and 3.17, and coefficients 4πk/λ of 108, 3.0 and 9.3 per μm. The onsets that are given for single polarisations are for linear ones, which needn't be these. Where the polarisations differ much, a real film or powder can be far from their mean, depending on its grains' size and orientation. For the first polarisation, ε₁ is negative, and a flat face would reflect 94% of the light, so the coefficient says how fast light dies away inside the crystal, and not how much of a beam is absorbed. No mean absorption is given at that wavelength, since at least one polarisation both absorbs and has a negative ε₁, with a reflectance of over 90%, so its coefficient is no fair measure of its absorption. Strong transitions at lower photon energies push at least one polarisation's ε₁ near or below zero there. Local fields and those transitions' lifetimes would move and weaken that resonance, so the values at this wavelength are only rough.", "Sunlight (AM1.5G) offers 66.8 mA/cm² above the band gap of 0.44 eV, of which a film 500 nm thick on a mirror, with no reflection at its front, absorbs 62.7 by direct transitions. With only the radiative loss of a perfect absorber with that gap, a film's efficiency would be 10.8%.", "Without the coupling, by the same functional and shift, absorption would reach 1 per μm at 0.59 eV, which is 0.15 eV above its band gap of 0.44 eV; the spread between polarisations would be 0.88 eV; the index at 589 nm would be 2.03; a film's efficiency would be 10.9%. There is absorption at 589 nm without the coupling too, but no mean is given, since a polarisation then has a negative ε₁.", "The onsets share the error of HSE06's gap. In our tests on 27 semiconductors to which it gave under 1 eV, HSE06 missed the measured gap by 0.2 eV on average.", "The remaining notes are on the crystal's structure and ground state.", "In r²SCAN+rVV10, a gap as narrow as this crystal's is often half the real one, or less."]}, "run_times": {"this_property": ["r²SCAN single point, 2 runs (7 atoms): 9 s (48 k-points) and 19 s (200 k-points) on 4 vCPUs (Intel Xeon).", "r²SCAN single point with band energies (7 atoms, 108 k-points, bands at 174 k-points): 9 s on 16 vCPUs (Intel Xeon).", "r²SCAN single point with band energies, 3 runs (7 atoms, 108 k-points): from 14 s (bands at 25 k-points) to 19 s (bands at 79 k-points) on 4 vCPUs (Intel Xeon), summing to 49 s.", "HSE06 single point with band energies, 2 runs (7 atoms, 80 k-points): 11 s (bands at 6 k-points) and 29 s (bands at 9 k-points) on 16 vCPUs.", "r²SCAN+SOC single point with band energies (7 atoms, 80 k-points, with a search for the band edges over many further k-points): 21 s on 16 vCPUs (Intel Xeon).", "r²SCAN+SOC ground state and band symmetries (7 atoms, 144 k-points): 20 s on 16 vCPUs (AMD EPYC).", "r²SCAN+SOC single point with independent-particle optics (7 atoms, 225 k-points, 1,800-point k-mesh for the optics, 162 bands): 6.8 min on 16 vCPUs (Intel Xeon).", "r²SCAN single point with independent-particle optics (7 atoms, 225 k-points, 1,800-point k-mesh for the optics, 81 bands): 48 s on 16 vCPUs (Intel Xeon).", "r²SCAN single point with independent-particle optics (7 atoms, 144 k-points, 81 bands, k·p interpolation between the k-points): 65 s on 4 vCPUs (Intel Xeon).", "Together these used 2.6 vCPU-hours."]}}